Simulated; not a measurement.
{"formula": "KNbO3", "space_group": "Amm2", "property": "large polarons", "method": {"name": "r²SCAN, by Fröhlich's model and Feynman's solution of it, from the band masses, the Born charges and the vibrations at Γ", "program": "dft", "known_error": "In our tests on six simple semiconductors and halides, the electrons' coupling lay within 20% of the value that follows from measurements in five (listed by Devreese, arXiv:cond-mat/0004497) and was half of it in CuCl (whose measured phonon we took from memory), and holes, edges of d or f bands and compounds of Pb, Bi or Po weren't tested."}, "notes": ["The remaining notes are on the crystal's structure and ground state.", "The gap in r²SCAN is typically 20 to 30% too narrow, by our tests."], "caution": "Some of these results are doubtful; see the notes after them.", "structure": {"cell": {"a": 3.966, "b": 5.716, "c": 5.742}, "sites": [["K", "2a", 0, 0, 0], ["Nb", "2b", 0.5, 0, 0.4854], ["O", "2a", 0, 0, 0.5226], ["O", "4e", 0.5, 0.2463, 0.2703]], "relaxed_in": "r²SCAN", "starting_structure": "a measured one from the Crystallography Open Database"}, "values": {"electron_frohlich_coupling": null, "electron_polaron_binding_meV": null, "electron_polaron_mass_m_e": null, "hole_frohlich_coupling": null, "hole_polaron_binding_meV": null, "hole_polaron_mass_m_e": null, "mean_longitudinal_polar_phonon_meV": null}, "ground_state": {"method": "r²SCAN", "program": "dft", "energy_above_hull_meV_per_atom": 0, "magnetic_order": "none"}, "notes_on_the_results": {"notes": ["A vibration at Γ is too near zero to tell whether the crystal would distort. It lies at 40i cm⁻¹, and its kinetic energy is 60% O and 39% Nb. The model can't be solved with that vibration. ε∞, which doesn't depend on the vibrations, is 4.89."]}, "run_times": {"this_property": ["r²SCAN DFPT Γ-point phonons, permittivity and Born charges with their ground state (5 atoms, 128 k-points, further k-points of its own for the field's response): 42 s on 4 vCPUs (Intel Xeon Platinum 8259CL).", "r²SCAN DFPT Γ-point phonons with their ground state (5 atoms, 600 k-points): 29 s on 4 vCPUs (Intel Xeon 6975P-C).", "r²SCAN single point with band energies, 6 runs (5 atoms, 128 k-points): from 5 s (bands at 10 k-points) to 7 s (bands at 56 k-points) on 4 vCPUs (AMD EPYC), summing to 35 s.", "Together these used 7.1 vCPU-minutes."]}}